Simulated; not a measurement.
{"formula": "La3Mg4Rh4", "space_group": "Immm", "property": "orbital make-up of the electronic states", "method": {"name": "r²SCAN, with Löwdin's projections of the states", "program": "our DFT code", "known_error": "In our tests on 61 crystals, our DFT code and VASP agreed within 0.05 eV on a centre and 1 point on a share nine times in ten, but another choice of orbitals often changes a share by 10 to 60% of itself, and typically moves a centre by 0.1 eV, or by 0.3 for an early metal's d and 0.7 for a metal's p."}, "notes": ["Our DFT code projects the states on free atoms' orbitals, made orthogonal by Löwdin's method, and our own script averages over energy, so counts and shares are approximate.", "A shell's centre is the mean energy of the middle 80% of its filled states, over all its element's atoms, and its marks are the means around their 10% and 90% points. Its count includes its share of the bonds, so a formally empty shell has one too.", "Energies are from the Fermi level, and states are counted down to −12 eV, or −17 for La 5d. A shell may have gaps between its marks, so its centre is a mean and needn't be a level. Weight in a distant band can pull a mark far out, and the centre too.", "Densities of states are of both spins, and are converged to about 5%, except beside narrow peaks and in dips. Those at the Fermi level are averaged over about 0.1 eV, so beside a steep edge they take in its tail.", "The rest of the states lies in shells that aren't named, such as most elements' outer s, or in no orbital, as between the atoms. Most metals' empty p shells aren't projected on, so their neighbours' counts and shares take in part of that weight.", "The d shell of La is wide enough to take in part of the neighbours' states, so its weight in the filled states and at the Fermi level can be too high.", "The f shell of La is empty in the free atom, so its count is mixed in from other states, and its weight in the filled states and at the Fermi level depends much on the projection."], "values": {"filled_shells": {"La 5d": {"electrons_per_atom": 2.3, "centre_eV": -2.32, "lower_mark_eV": -3.8, "upper_mark_eV": -0.5}, "La 4f": {"electrons_per_atom": 0.2, "centre_eV": -1.69, "lower_mark_eV": -2.8, "upper_mark_eV": -0.4}, "Rh 4d": {"electrons_per_atom": 8.7, "centre_eV": -2.12, "lower_mark_eV": -3.1, "upper_mark_eV": -1.3}}, "states_at_the_fermi_level_per_eV_per_atom": 0.42, "mean_states_per_eV_per_atom_in_ranges_from_the_fermi_level": {"−1.5 to 0 eV": 0.55, "−0.3 to 0 eV": 0.41, "0 to 0.3 eV": 0.48, "0 to 1.5 eV": 0.64}, "shares_at_the_fermi_level_percent": {"La 5d": 38, "Rh 4d": 21, "La 4f": 4, "the rest": 37}, "states_at_the_fermi_level_per_eV_per_atom_of_its_element": {"La 5d": 0.57, "La 4f": 0.063, "Rh 4d": 0.24}}, "structure": {"cell": {"a": 4.04, "b": 8.011, "c": 14.675}, "sites": [["La", "2a", 0, 0, 0], ["La", "4j", 0.5, 0, 0.3852], ["Mg", "8l", 0, 0.3128, 0.324], ["Rh", "4h", 0, 0.199, 0.5], ["Rh", "4i", 0, 0, 0.2386]], "relaxed_in": "r²SCAN", "starting_structure": "a calculated one from the Alexandria database"}, "ground_state": {"method": "r²SCAN", "program": "our DFT code", "energy_above_hull_meV_per_atom": 43, "magnetic_order": "none"}, "notes_on_the_results": {"notes": ["Within 1.5 eV of the Fermi level the density of states, per eV and atom and averaged over about 0.1 eV, is highest (1.62) at the lower end of that range. Within 1.5 eV of the Fermi level it is lowest (0.38) at −0.75 eV."]}, "run_times": {"this_property": ["Our DFT code, r²SCAN single point with density of states (11 atoms, 9×9×9 k-mesh, 17×17×17 k-mesh for the density of states): 82 s on 16 vCPUs (AMD EPYC)."]}}